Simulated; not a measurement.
{"title": "Dissociative adsorption, on bare Ir(111): Mo(CO)₆ dissociates at its bond to CO", "sort": "dissociative adsorption", "process": "Steps of this sort occur in chemical vapour and atomic layer deposition. These molecules and this surface are one of many combinations that were calculated for comparison, and need not be a working process.", "equation": "Mo(CO)₆ → Mo(CO)₅* + CO*", "notation": "A star marks what is bound to the surface. CO is carbonyl.", "surface": "bare Ir(111)", "molecules": ["Mo(CO)₆, hexacarbonylmolybdenum"], "series": [{"series": "on several surfaces: Mo(CO)₆ dissociates at its bond to CO", "what_changes": "the surface", "here": "bare Ir(111)"}, {"series": "on bare Ir(111): M(CO)₆ dissociates at its bond to CO", "what_changes": "the central atom M", "here": "Mo"}, {"series": "on bare Ir(111): MoL₆ dissociates at its bond to L", "what_changes": "the ligand L", "here": "CO"}], "method": {"slab": "The slab was cut from the bulk crystal, with 4 atomic layers. The lowest 2 are held at the bulk's places. The cell has r²SCAN+rVV10's own lattice constants. For this record DFT relaxed all but the 32 held atoms of the slab's 64 (Ir₆₄), in a periodic cell of 10.84 by 10.84 Å at 120° (1.02 nm²) that is 27.5 Å high.", "dft": "Plane-wave PAW DFT in our DFT code, with a cutoff of 570 eV (around which the plane waves fade out), a 3×3 mesh of k-points shifted from Γ by 0.5 and 0.5 of a step, Gaussian smearing of 0.2 eV and a dipole correction. Each gas is one molecule in a box, at the same cutoff. Structures were converged on r²SCAN+rVV10's own forces, to 0.03 eV/Å unless a doubt says otherwise, by our optimiser, in which a learned potential only chooses the next point. Each energy is then a single point with a search for lower electronic states, magnetic ones included. The values in rev-vdW-DF2 and RPBE are such single points on r²SCAN+rVV10's structures, and not those methods' own minima or saddles. RPBE has no dispersion term, so can put a state that dispersion binds, as it does a large adsorbed molecule, far too high. The values on a finer k-mesh are single points on the same structures.", "search": "Paths were searched with the potential PET-MAD (PET-MAD-S 1.6, learned from r²SCAN without spin), with D3(BJ) added. From 6 choices of reacting atoms it relaxed 224 poses with the bonds half made, tried to climb from 32 of them to saddles, and drove the bonds from 20 other starts, and found 32 paths, repeats included. The choices were of these sorts: over one Ir atom; with the molecule's Mo brought to an Ir atom bonded to nine Ir, and its C to an Ir atom bonded to nine Ir; with only the ligand brought to an Ir atom bonded to nine Ir. A second learned potential made 159 further searches for saddles and relaxed 200 poses of the adsorbed gas. 2 of the lowest paths were then tried in DFT. The record gives one that runs downhill from the gas if there is one, and otherwise the lowest, preferring those without side reactions. A lower path, or another reaction altogether, may exist. Any barrier between the gas and the path's start wasn't searched for in DFT.", "zero_point_terms": "They are harmonic, from the vibrations of 15 atoms at and around the reacting bonds, with all the others held. Each is for r²SCAN+rVV10's own states, and needn't suit a method whose value is between others.", "warnings": "The optimiser's points go through the program's interface for dynamics, which can warn of a trajectory's energy whenever the search jumps to an unrelated structure. A real change of electronic state at a given structure shows against its single point, and is then listed as a doubt."}, "known_errors": ["This sort of step missed our check against measurements. Against 10 barriers from the gas to the dissociation of H₂, CH₄ and NH₃ on elemental metals, derived from experiments, r²SCAN+rVV10 was off by 0.34 eV on average (55% of their mean size), and too low in 9. Of 24 differences over 0.3 eV between those cases, r²SCAN+rVV10 had the right sign in 24, and was off by 0.26 eV (35%) on average. Most of the references are for a rigid face, where ours relaxes. That of H₂ on Ru is on the way in from the gas, where ours is a later saddle. No precursor was checked.", "In 97 random steps of this kind, searched with one potential, a second search with twice the tries found a path more than 0.1 eV lower, or one with no barrier, in 16, where barriers averaged 0.9 eV. Three slower ones hadn't ended, and neither search can find a mechanism that wasn't among its routes.", "On our structures, mostly of non-metals, VASP's single points repeated 133 of r²SCAN+rVV10's barriers to 0.008 eV on average (1% of their mean size), and 159 reaction energies to 0.012 eV (1%). A finer k-mesh moved such values by under 0.01 eV on average (under 1%), and by 0.17 eV at most.", "Energies are electronic ones, extrapolated to no smearing, with no zero-point, thermal or entropy terms and no spin–orbit coupling. They hold for this slab and coverage, and the slab's size wasn't varied for this case."], "doubts": ["Some of these results are doubtful; see the notes after them."], "reacting_bonds": {"site_and_mechanism": "with the molecule's Mo brought to an Ir atom bonded to nine Ir, and its C to an Ir atom bonded to nine Ir", "bonds_to_break": ["Mo65–C68"], "pairs_that_the_search_drew_together": ["Mo65–Ir52", "C68–Ir51"]}, "outcome": "No barrier was found along this path. DFT followed it downhill to the reacted state. It starts 3.40 eV below the reactants apart, with the gas's nearest atom 1.9 Å from one of the surface's. That took a rough scan of the bonds' lengths out of a shallow minimum, which rose by no more than 0.05 eV.", "values": [{"quantity": "barrier from the path's start to its end", "definition": "No saddle was found, in r²SCAN+rVV10. The other methods didn't test that.", "eV": {"r²SCAN+rVV10": 0.0}}, {"quantity": "reaction energy, with further reactions", "definition": "The energy of the path's end less that of the reactants apart. It's negative where the step releases energy. The product is the minimum in which this path ends, and may not be the lowest. It isn't that of the equation as written, since other bonds have changed too (in the path's end, Ir51–Mo65, Ir52–C72, Ir62–Mo65 and Ir63–Mo65 formed, and Mo65–C72 parted).", "eV": {"r²SCAN+rVV10": -4.42, "rev-vdW-DF2": -3.62, "RPBE": -1.49, "r²SCAN+rVV10 on a finer k-mesh": -4.39}, "agreement": "The slab's 2 methods with dispersion agree on the sign, and span 0.80 eV, or 18% of r²SCAN+rVV10's value. RPBE, without dispersion, has the same sign as r²SCAN+rVV10.", "zero_point_term_to_add_eV": {"r²SCAN+rVV10": -0.02}}, {"quantity": "reaction energy to the lowest product found", "definition": "The same equation's energy, to the lowest product of a separate search over sites and conformers, which a learned potential proposed and DFT relaxed. No path to that product was calculated. This case's series take this value. Its route or site, before it relaxed: over one Ir atom. In it Mo65 is bonded to C74, C70, C66, C76, C72, Ir52, Ir49 and Ir64; C68 is bonded to O69, Ir55, Ir51 and Ir56.", "eV": {"r²SCAN+rVV10": -3.93, "rev-vdW-DF2": -3.25, "RPBE": -1.12, "r²SCAN+rVV10 on a finer k-mesh": -3.89}, "agreement": "The slab's 2 methods with dispersion agree on the sign, and span 0.68 eV, or 17% of r²SCAN+rVV10's value. RPBE, without dispersion, has the same sign as r²SCAN+rVV10."}], "notes": ["DFT's first path had no barrier, and ended on the surface, before anything left, at -4.42 eV from the reactants apart in r²SCAN+rVV10. It then tried the proposed paths whose products the potential put lower. That gave a path whose saddles and end reach -3.73 eV, and whose last energy, with any further reactions, is -3.73 eV. It was less sound or not clearly better, so this record gives the first. The first's last energy is -4.42 eV."], "states": {"about": "All of these are r²SCAN+rVV10's, unless a key names another method. An atom's number is its place in the cell, and a bonded neighbour is any atom within about 1.3 times the sum of the covalent radii, which at a saddle can be a mere contact. Energies count from the surface before the step, with any arriving gas far away. Stiff vibrations are the harmonic ones above 1300 cm⁻¹, of the atoms around the reacting bonds alone. Where a molecule has no bound empty level, its LUMO is a state of its box. A d band's centre is taken from 10 eV below the Fermi level to 5 eV above. The dipole is the whole cell's, and is positive where its positive end is on top.", "in_order": [{"state": "the surface before the step", "is": "a minimum", "bonded_neighbours_Å": {"Ir51": "9 Ir at 2.68 to 2.71", "Ir52": "9 Ir at 2.68 to 2.71"}, "bader_charges_e": {"Ir51": -0.07, "Ir52": -0.07}, "work_function_eV": 5.63, "d_band_centres_from_the_fermi_level_eV": {"Ir51": -2.39, "Ir52": -2.39}, "dipole_e_Å": 0.01}, {"state": "the arriving gas", "is": "a molecule of MoC₆O₆", "lengths_Å": {"Mo65–C68": 2.05}, "stiff_vibrations_per_cm": [2042, 2042, 2043, 2068, 2068, 2165], "bonded_neighbours_Å": {"Mo65": "C74 2.05, C66 2.05, C72 2.05, C70 2.05, C68 2.05, C76 2.05", "C68": "O69 1.14, Mo65 2.05"}, "bader_charges_e": {"Mo65": 1.45, "C68": 0.93}, "homo_lumo_gap_eV": {"r²SCAN+rVV10": 3.91}}, {"state": "the path's start", "is": "a minimum", "energy_eV": -3.4, "lengths_Å": {"Mo65–C68": 2.24, "Mo65–Ir52": 2.9, "C68–Ir51": 1.96}, "stiff_vibrations_per_cm": [1817, 1820, 1948, 2032, 2050, 2102], "bonded_neighbours_Å": {"Ir51": "C68 1.96, 9 Ir at 2.69 to 2.88, Mo65 2.79", "Ir52": "C72 1.86, 9 Ir at 2.72 to 2.89, Mo65 2.90", "Mo65": "C70 1.98, C74 2.01, C76 2.02, C66 2.23, C68 2.24, C72 2.65, Ir63 2.79, Ir51 2.79, Ir52 2.90", "C68": "O69 1.17, Ir51 1.96, Mo65 2.24"}, "bader_charges_e": {"Ir51": -0.04, "Ir52": 0.0, "Mo65": 1.37, "C68": 0.82, "sum over the atoms from the gas": -0.2}, "work_function_eV": 5.84, "dipole_e_Å": -0.11, "other_bonds_since_the_reactants": "Ir51–Mo65, Ir52–C72, Ir63–Mo65 and Ir63–C66 formed, and Mo65–C72 parted"}, {"state": "the path's end", "is": "a minimum", "energy_eV": -4.42, "lengths_Å": {"Mo65–C68": 4.14, "Mo65–Ir52": 4.04, "C68–Ir51": 3.48}, "stiff_vibrations_per_cm": [1743, 1827, 1983, 2032, 2053, 2094], "bonded_neighbours_Å": {"Ir51": "9 Ir at 2.68 to 2.75, Mo65 2.77", "Ir52": "C72 1.84, 9 Ir at 2.68 to 2.85", "Mo65": "C76 1.97, C70 2.02, C74 2.02, C66 2.22, Ir62 2.62, Ir63 2.74, Ir51 2.77", "C68": "O69 1.19, Ir54 2.08, Ir55 2.12, Ir50 2.12"}, "bader_charges_e": {"Ir51": -0.14, "Ir52": 0.13, "Mo65": 1.35, "C68": 0.75, "sum over the atoms from the gas": -0.21}, "work_function_eV": 5.89, "dipole_e_Å": -0.15, "other_bonds_since_the_reactants": "Ir50–C68, Ir51–Mo65, Ir52–C72, Ir54–C68, Ir55–C68, Ir62–Mo65, Ir63–Mo65 and Ir63–C66 formed, and Mo65–C72 parted"}]}, "structures": {"about": "Positions in Å of the reacting groups and the atoms that hold them, with the vacuum along +z. The slab is periodic in its plane, so two bonded atoms may be printed a cell apart. The minima and saddles are r²SCAN+rVV10's.", "the path's start": "Ir50 4.09 -0.82 12.54; Ir51 2.78 1.52 12.79; Ir52 1.36 3.96 12.84; Ir54 6.78 -0.78 12.55; Ir55 5.46 1.57 12.54; Ir62 1.36 -0.83 12.56; Ir63 -0.06 1.52 12.79; Mo65 1.35 2.15 15.11; C66 -0.59 1.15 14.64; O67 -1.46 0.67 15.28; C68 3.29 1.13 14.64; O69 4.14 0.64 15.28; C70 1.35 0.54 16.26; O71 1.34 -0.40 16.91; C72 1.36 4.74 14.54; O73 1.36 5.46 15.44; C74 0.04 2.98 16.39; O75 -0.68 3.44 17.15; C76 2.67 2.97 16.40; O77 3.39 3.42 17.15", "the path's end": "Ir50 4.05 -0.80 12.64; Ir51 2.69 1.58 12.62; Ir52 1.36 3.97 12.79; Ir54 6.81 -0.80 12.63; Ir55 5.42 1.61 12.63; Ir62 1.36 -0.82 12.58; Ir63 -0.03 1.57 12.79; Mo65 1.44 0.50 14.84; C66 -0.43 1.69 14.74; O67 -1.25 2.15 15.44; C68 5.46 -0.01 14.00; O69 5.47 -0.02 15.19; C70 2.39 -1.12 15.58; O71 2.87 -2.05 16.05; C72 1.34 4.23 14.61; O73 1.32 4.41 15.74; C74 0.85 0.71 16.76; O75 0.50 0.87 17.84; C76 2.92 1.66 15.44; O77 3.73 2.35 15.87"}, "notes_on_the_results": {"doubts": ["By the path's start, Ir51–Mo65, Ir52–C72 and Ir63–Mo65 formed, and Mo65–C72 parted too. The equation doesn't show that, and the energies include it.", "By the path's end, Ir62–Mo65 formed too. The equation doesn't show that, and the energies include it."]}, "run_times": ["search for the step's paths with the learned potential PET-MAD and D3(BJ) (77 atoms): 2,890 s on 16 vCPUs (AMD EPYC).", "first guesses at the step's saddles with the learned potential PET-MAD and D3(BJ) (77 atoms): 320 s on 16 vCPUs (AMD EPYC).", "searches for saddles and their ends with a learned potential, and not DFT, 3 runs (77 atoms): 30 to 65 s each on one shared H100.", "relaxations with a learned potential, and not DFT, 2 runs (77 atoms): 31 to 60 s each on one shared H100.", "checks of the proposed structures with the learned potential PET-MAD and D3(BJ), 2 runs (77 atoms): 26 to 137 s each on 8 vCPUs (AMD EPYC).", "r²SCAN+rVV10 relaxation in our DFT code, with the learned potential PET-MAD choosing the steps, 16 runs (64 to 77 atoms): 95 to 873 s each on 16 vCPUs (AMD EPYC, Intel Xeon).", "r²SCAN+rVV10 single point in our DFT code, with a search for lower electronic states, 20 runs (64 to 77 atoms): 545 to 2,895 s each on 16 vCPUs (AMD EPYC, AMD EPYC 9755, Intel Xeon).", "r²SCAN+rVV10 relaxation of a molecule in our DFT code, with the learned potential PET-MAD choosing the steps (13 atoms): 85 s on 8 vCPUs (AMD EPYC).", "r²SCAN+rVV10 single point of a molecule in our DFT code, with a search for lower electronic states, 2 runs (13 atoms): 46 to 109 s each on 8 vCPUs (AMD EPYC, Intel Xeon).", "r²SCAN+rVV10 search for saddles and their ends in our DFT code, with the learned potential PET-MAD choosing the steps, 2 runs (77 atoms): 24,336 to 27,732 s each on 16 vCPUs (AMD EPYC, AMD EPYC 9755).", "search for the lowest product with the learned potential PET-MAD and D3(BJ) (77 atoms): 466 s on 16 vCPUs (AMD EPYC).", "rev-vdW-DF2 single point in our DFT code, with a search for lower electronic states, 4 runs (64 to 77 atoms): 251 to 714 s each on 16 vCPUs (AMD EPYC, Intel Xeon).", "RPBE single point in our DFT code, with a search for lower electronic states, 4 runs (64 to 77 atoms): 260 to 634 s each on 16 vCPUs (AMD EPYC, Intel Xeon).", "r²SCAN+rVV10 single point in our DFT code, with a search for lower electronic states, 4 runs (64 to 77 atoms): 624 to 979 s each on 32 vCPUs (AMD EPYC).", "rev-vdW-DF2 single point of a molecule in our DFT code, with a search for lower electronic states (13 atoms): 69 s on 8 vCPUs (AMD EPYC 9755).", "RPBE single point of a molecule in our DFT code, with a search for lower electronic states (13 atoms): 29 s on 8 vCPUs (AMD EPYC 9755).", "rev-vdW-DF2 single points on 2 structures in our DFT code, with a search for lower electronic states, 2 runs (77 atoms): 610 to 2,307 s each on 16 vCPUs (AMD EPYC, Intel Xeon).", "RPBE single points on 2 structures in our DFT code, with a search for lower electronic states, 2 runs (77 atoms): 719 to 1,219 s each on 16 vCPUs (AMD EPYC).", "r²SCAN+rVV10 single points on 2 structures in our DFT code, with a search for lower electronic states, 2 runs (77 atoms): 1,758 to 2,703 s each on 32 vCPUs (AMD EPYC, Intel Xeon).", "r²SCAN+rVV10 force constants by finite differences in our DFT code, 6 runs (64 to 77 atoms): 198 to 7,277 s each on 16 vCPUs (AMD EPYC, Intel Xeon).", "r²SCAN+rVV10 force constants by finite differences in our DFT code (13 atoms): 1,022 s on 8 vCPUs (AMD EPYC 9755)."]}